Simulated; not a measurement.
{"formula": "Sr4MgFe3O12", "space_group": "Im-3m", "property": "relaxed structure and formation energy", "method": {"name": "r²SCAN", "program": "dft", "known_error": "On oxides and halides in our tests, it missed measured formation enthalpies by 0.07 eV per atom and volumes by 1% on average. Its competing phases and elements may have used any of our builds. Put on one zero, their energies agreed within 0.13 meV per atom in nine of ten, but about one magnetic run in fifty ended in another state."}, "notes": ["A learned potential took the relaxation's first steps, and DFT finished it. No distortion of lower symmetry was looked for, except any that an order of spins or orbitals brings, so the crystal may be unstable against one.", "The hull is built from a list of measured and predicted phases of these elements, in the same method. Most of those were relaxed by a learned potential and then loosely by DFT, which in a few left the potential's cell as it was.", "In our tests the cohesive energies of 22 transition metals missed by 0.4 eV per atom on average, and a compound carries its elements' errors in proportion.", "The states at the Fermi level are averaged over about 0.1 eV.", "A label such as O1 counts that element's sites, in the structure's order.", "Our list of phases has no other structure of this formula, so none was compared.", "Without a U, r²SCAN can turn an insulating oxide or halide with moments into a metal.", "r²SCAN can give a metal moments that are too large, or that the real one lacks, and can choose the wrong order."], "structure": {"cell": {"a": 7.665}, "sites": [["Sr", "8c", 0.25, 0.25, 0.25], ["Mg", "2a", 0, 0, 0], ["Fe", "6b", 0, 0.5, 0.5], ["O", "12d", 0.25, 0, 0.5], ["O", "12e", 0.2659, 0, 0]], "relaxed_in": "r²SCAN", "before_relaxation": {"source": "a calculated one from the Alexandria database", "space_group": "Im-3m", "cell": {"a": 7.848}, "sites": [["Sr", "8c", 0.25, 0.25, 0.25], ["Mg", "2a", 0, 0, 0], ["Fe", "6b", 0, 0.5, 0.5], ["O", "12d", 0.25, 0, 0.5], ["O", "12e", 0.2622, 0, 0]]}}, "values": {"formation_energy_eV_per_atom": -2.342, "energy_above_hull_meV_per_atom": 0, "cohesive_energy_eV_per_atom": 5.19, "band_gap_eV": 0.0, "states_at_fermi_level_per_eV_per_atom": 0.17, "unenhanced_sommerfeld_coefficient_mJ_per_K2_per_mol_of_atoms": 0.39, "density_g_per_cm3": 5.42, "volume_Å3_per_atom": 11.26, "magnetic_order": "ferromagnetic", "kind_of_order_is_decided_in_this_method": true, "net_moment_μB_per_formula_unit": 10.26, "dimensions_of_bonding": 3, "is_polar": false, "nearest_neighbours_Å": {"Fe–O": 1.79, "Mg–O": 2.04, "Sr–O": 2.71}, "neighbours": {"Sr": "12 O at 2.71 Å [SrO₁₂ cuboctahedron]", "Mg": "6 O at 2.04 Å [MgO₆ octahedron]", "Fe": "6 O (2 at 1.79 and 4 at 1.92 Å) [FeO₆ octahedron]", "O1": "2 Fe at 1.92 Å (180° apart) and 4 Sr at 2.71 Å", "O2": "1 Fe at 1.79 Å, 1 Mg at 2.04 Å and 4 Sr at 2.71 Å"}, "shortest_distances_of_other_pairs_Å": {"Sr–Mg": 3.32, "Sr–Fe": 3.32, "Sr–Sr": 3.83, "Mg–Fe": 3.83, "Fe–Fe": 3.83}, "lowest_mixture_of_other_formulas": [{"formula": "Sr4Fe3O10", "space_group": "I4/mmm", "share_of_atoms": 0.85, "formation_energy_eV_per_atom": -2.388, "structure_is_from": "Alexandria"}, {"formula": "MgO", "space_group": "Fm-3m", "share_of_atoms": 0.1, "formation_energy_eV_per_atom": -2.973, "structure_is_from": "the Materials Project"}, {"formula": "O2", "space_group": "C2/m", "share_of_atoms": 0.05, "formation_energy_eV_per_atom": -0.028, "structure_is_from": "the Materials Project"}], "energy_above_that_mixture_meV_per_atom": -14}, "notes_on_the_results": {"notes": ["Through its 12 O, Sr shares faces with 6 Sr, 2 Mg and 6 Fe, and corners with 12 Sr. Through its 6 O, Mg shares faces with 8 Sr, and corners with 6 Fe. Through its 6 O, Fe shares faces with 8 Sr, and corners with 2 Mg and 4 Fe (Fe–O–Fe 180°).", "The formation energy is relative to fcc Sr (ferromagnetic in r²SCAN, unlike the real metal; the moments lower that metal by about 8 meV per Sr atom), hcp Mg, ferromagnetic bcc Fe and O₂ molecules.", "The relaxed crystal is itself among the listed phases, one from Alexandria."]}, "run_times": {"relaxation_and_ground_state": ["The learned potential PET-OMat, first guess at the structure, which DFT may not use (20 atoms): 8 s on 4 vCPUs (AMD EPYC).", "r²SCAN single point, 14 runs: from 8 s (20 atoms, 5×5×5 k-mesh, light settings) to 1.7 min (80 atoms, 64 k-points, spin-polarised, light settings) on 4 vCPUs, summing to 6.5 min.", "r²SCAN single point, 4 runs (spin-polarised): from 5 s (40 atoms, 54 k-points, light settings) to 32 s (40 atoms, 256 k-points) on 16 vCPUs (AMD EPYC), summing to 72 s.", "r²SCAN relaxation (20 atoms, 6×6×6 k-mesh, spin-polarised, 6 steps): 33 s on 4 vCPUs (AMD EPYC).", "r²SCAN single point with band energies, 2 runs (20 atoms, 8×8×8 k-mesh, spin-polarised): 40 s (bands at 4 k-points) and 44 s (bands at 50 k-points) on 4 vCPUs (Intel Xeon 6975P-C).", "Together these used 54 vCPU-minutes."]}}